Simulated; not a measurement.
{"title": "Ligand's removal by adsorbed hydrogen, on bare Mo(110): first HBr dissociates at a bond to H; and in this step the two parts join again and leave", "sort": "ligand's removal by adsorbed hydrogen", "process": "Steps of this sort occur in the reducing step of a metal's deposition. These molecules and this surface are one of many combinations that were calculated for comparison, and need not be a working process.", "equation": "Br* + H* → HBr", "notation": "A star marks what is bound to the surface.", "surface": "bare Mo(110), carrying the product of HBr → Br* + H*", "molecules": ["HBr, hydrogen bromide"], "series": [{"series": "on several surfaces: first HBr dissociates at a bond to H; and in this step the two parts join again and leave", "what_changes": "the surface", "here": "bare Mo(110)"}, {"series": "on bare Mo(110): first HL dissociates at a bond to H; and in this step the two parts join again and leave", "what_changes": "the ligand L", "here": "Br"}], "method": {"slab": "The slab was cut from the bulk crystal, with 4 atomic layers. The lowest 2 are held at the bulk's places. The cell has r²SCAN+rVV10's own lattice constants. For this record DFT relaxed all but the 32 held atoms of the slab's 66 (Mo₆₄HBr), in a periodic cell of 10.89 by 10.89 Å at 109° (1.12 nm²) that is 22.5 Å high.", "dft": "Plane-wave PAW DFT in our DFT code, with a cutoff of 510 eV (around which the plane waves fade out), a 3×3 mesh of k-points centred on Γ, Gaussian smearing of 0.2 eV and a dipole correction. Each gas is one molecule in a box, at the same cutoff. Structures were converged on r²SCAN+rVV10's own forces, to 0.03 eV/Å unless a doubt says otherwise, by our optimiser, in which a learned potential only chooses the next point. Each energy is then a single point with a search for lower electronic states, magnetic ones included. The values in rev-vdW-DF2 and RPBE are such single points on r²SCAN+rVV10's structures, and not those methods' own minima or saddles. RPBE has no dispersion term, so can put a state that dispersion binds, as it does a large adsorbed molecule, far too high.", "search": "Paths were searched with the potential PET-MAD (PET-MAD-S 1.6, learned from r²SCAN without spin), with D3(BJ) added. From 1 choice of reacting atoms it relaxed 189 poses with the bonds half made, tried to climb from 3 of them to saddles, and drove the bonds from 20 other starts, and found 20 paths, repeats included. A second learned potential made 65 further searches for saddles. 2 of the lowest paths were then tried in DFT. The record gives one that runs downhill from the gas if there is one, and otherwise the lowest, preferring those without side reactions. A lower path, or another reaction altogether, may exist.", "zero_point_terms": "They are harmonic, from the vibrations of 7 atoms at and around the reacting bonds, with all the others held. Each is for r²SCAN+rVV10's own states, and needn't suit a method whose value is between others.", "warnings": "The optimiser's points go through the program's interface for dynamics, which can warn of a trajectory's energy whenever the search jumps to an unrelated structure. A real change of electronic state at a given structure shows against its single point, and is then listed as a doubt."}, "known_errors": ["Too few measurements were found to check this sort of step. Against the barrier to H₂'s desorption from Cu(111), derived from experiments, r²SCAN+rVV10 was 0.10 eV too high (11% of its size). On the same structures the error was 0.01 eV (1%) in rev-vdW-DF2, 0.01 eV (1%) in RPBE.", "In 97 random steps of this kind, searched with one potential, a second search with twice the tries found a path more than 0.1 eV lower, or one with no barrier, in 16, where barriers averaged 0.9 eV. Three slower ones hadn't ended, and neither search can find a mechanism that wasn't among its routes.", "On our structures, mostly of non-metals, VASP's single points repeated 133 of r²SCAN+rVV10's barriers to 0.008 eV on average (1% of their mean size), and 159 reaction energies to 0.012 eV (1%). A finer k-mesh moved such values by under 0.01 eV on average (under 1%), and by 0.17 eV at most.", "Energies are electronic ones, extrapolated to no smearing, with no zero-point, thermal or entropy terms and no spin–orbit coupling. They hold for this slab and coverage, and the slab's size wasn't varied for this case."], "reacting_bonds": {"site_and_mechanism": "from neighbouring sites", "bonds_to_form": ["H66–Br65"], "bonds_free_to_break_or_stay": ["H66–Mo49", "H66–Mo52", "H66–Mo64", "Br65–Mo59", "Br65–Mo60", "Br65–Mo64"]}, "outcome": "No saddle was found. The atoms were dragged into the product's bonding, and fell out of it when they were let go. So as far as it was followed, the step needs only the rise to the products apart. The rest of the way to the gas wasn't calculated.", "values": [{"quantity": "rise with no saddle", "definition": "The energy of the products apart less that of the surface before the step. r²SCAN+rVV10 found no saddle on the way. The other methods didn't test for one.", "eV": {"r²SCAN+rVV10": 3.35, "rev-vdW-DF2": 3.06, "RPBE": 2.42}, "agreement": "The slab's 2 methods with dispersion span 0.29 eV, or 9% of r²SCAN+rVV10's value.", "zero_point_term_to_add_eV": {"r²SCAN+rVV10": -0.03}}, {"quantity": "reaction energy", "definition": "The energy of the products apart less that of the surface before the step. It's negative where the step releases energy. The surface after was relaxed from this path's end, and may not be in its lowest form.", "eV": {"r²SCAN+rVV10": 3.35, "rev-vdW-DF2": 3.06, "RPBE": 2.42}, "agreement": "The slab's 2 methods with dispersion agree on the sign, and span 0.29 eV, or 9% of r²SCAN+rVV10's value. RPBE, without dispersion, has the same sign as r²SCAN+rVV10.", "zero_point_term_to_add_eV": {"r²SCAN+rVV10": -0.03}}], "notes": ["A separate search over sites and conformers found no product of this equation alone that lies more than 0.05 eV below this path's."], "states": {"about": "All of these are r²SCAN+rVV10's, unless a key names another method. An atom's number is its place in the cell, and a bonded neighbour is any atom within about 1.3 times the sum of the covalent radii, which at a saddle can be a mere contact. Energies count from the surface before the step, with any arriving gas far away. Stiff vibrations are the harmonic ones above 1300 cm⁻¹, of the atoms around the reacting bonds alone. Where a molecule has no bound empty level, its LUMO is a state of its box. A d band's centre is taken from 10 eV below the Fermi level to 5 eV above. The dipole is the whole cell's, and is positive where its positive end is on top.", "in_order": [{"state": "the surface before the step", "is": "a minimum", "energy_eV": 0.0, "lengths_Å": {"H66–Br65": 3.59, "H66–Mo49": 2.04, "H66–Mo52": 1.93, "H66–Mo64": 2.01, "Br65–Mo59": 2.69, "Br65–Mo60": 2.64, "Br65–Mo64": 2.71}, "bonded_neighbours_Å": {"Mo49": "H66 2.04, 10 Mo at 2.66 to 3.14", "Mo52": "H66 1.93, 10 Mo at 2.65 to 3.15", "Mo59": "10 Mo at 2.65 to 3.16, Br65 2.69", "Mo60": "Br65 2.64, 10 Mo at 2.65 to 3.16", "Mo64": "H66 2.01, 10 Mo at 2.69 to 3.14, Br65 2.71", "Br65": "Mo60 2.64, Mo59 2.69, Mo64 2.71", "H66": "Mo52 1.93, Mo64 2.01, Mo49 2.04"}, "bader_charges_e": {"Mo49": 0.1, "Mo52": 0.12, "Mo59": 0.09, "Mo60": 0.12, "Mo64": 0.24, "Br65": -0.55, "H66": -0.49}, "work_function_eV": 4.62, "d_band_centres_from_the_fermi_level_eV": {"Mo49": -0.44, "Mo52": -0.44, "Mo59": -0.42, "Mo60": -0.42, "Mo64": -0.52}, "dipole_e_Å": 0.14}, {"state": "the path's start", "is": "a minimum", "energy_eV": 0.0, "lengths_Å": {"H66–Br65": 3.59, "H66–Mo49": 2.04, "H66–Mo52": 1.93, "H66–Mo64": 2.01, "Br65–Mo59": 2.7, "Br65–Mo60": 2.64, "Br65–Mo64": 2.71}}, {"state": "the path's end", "is": "no minimum, but the point to which the atoms were dragged", "energy_eV": 3.12, "lengths_Å": {"H66–Br65": 1.43, "H66–Mo49": 5.66, "H66–Mo52": 4.76, "H66–Mo64": 3.46, "Br65–Mo59": 4.4, "Br65–Mo60": 4.4, "Br65–Mo64": 4.42}}, {"state": "the surface after the step", "is": "a minimum", "bonded_neighbours_Å": {"Mo49": "10 Mo at 2.65 to 3.15", "Mo52": "10 Mo at 2.65 to 3.14", "Mo59": "10 Mo at 2.65 to 3.14", "Mo60": "10 Mo at 2.65 to 3.14", "Mo64": "10 Mo at 2.65 to 3.15"}, "bader_charges_e": {"Mo49": -0.07, "Mo52": -0.07, "Mo59": -0.07, "Mo60": -0.07, "Mo64": -0.07}, "work_function_eV": 4.74, "dipole_e_Å": 0.08}, {"state": "the leaving gas", "is": "a molecule of HBr", "lengths_Å": {"H66–Br65": 1.42}, "stiff_vibrations_per_cm": [2636], "bonded_neighbours_Å": {"Br65": "H66 1.42", "H66": "Br65 1.42"}, "bader_charges_e": {"Br65": -0.13, "H66": 0.13}, "homo_lumo_gap_eV": {"r²SCAN+rVV10": 6.8}}]}, "structures": {"about": "Positions in Å of the reacting groups and the atoms that hold them, with the vacuum along +z. The slab is periodic in its plane, so two bonded atoms may be printed a cell apart. The minima and saddles are r²SCAN+rVV10's.", "the path's start": "Mo49 3.61 5.14 12.60; Mo52 4.55 2.55 12.60; Mo59 0.03 -0.01 12.61; Mo60 -0.97 2.62 12.64; Mo64 1.82 2.56 12.64; Br65 0.34 1.64 14.71; H66 3.27 3.46 13.71", "the surface after the step": "Mo49 3.63 5.13 12.59; Mo52 4.54 2.57 12.59; Mo59 0.00 0.00 12.59; Mo60 -0.91 2.57 12.59; Mo64 1.81 2.57 12.58"}, "run_times": ["search for the lowest product with the learned potential PET-MAD and D3(BJ), 2 runs (66 atoms): 150 to 153 s each on 16 vCPUs (AMD EPYC, Intel Xeon).", "first guesses at the step's saddles with the learned potential PET-MAD and D3(BJ), 2 runs (66 atoms): 114 to 216 s each on 16 vCPUs (AMD EPYC, Intel Xeon).", "relaxations with a learned potential, and not DFT, 2 runs (64 to 66 atoms): 5 to 26 s each on one shared H100.", "checks of the proposed structures with the learned potential PET-MAD and D3(BJ), 2 runs (66 atoms): 14 to 30 s each on 8 vCPUs (AMD EPYC).", "r²SCAN+rVV10 relaxation in our DFT code, with the learned potential PET-MAD choosing the steps, 9 runs (64 to 66 atoms): 86 to 195 s each on 16 vCPUs (AMD EPYC, Intel Xeon).", "r²SCAN+rVV10 single point in our DFT code, with a search for lower electronic states, 11 runs (64 to 66 atoms): 426 to 805 s each on 16 vCPUs (AMD EPYC).", "r²SCAN+rVV10 relaxation of a molecule in our DFT code, with the learned potential PET-MAD choosing the steps, 2 runs (2 atoms): 13 to 24 s each on 8 vCPUs (AMD EPYC, Intel Xeon).", "r²SCAN+rVV10 single point of a molecule in our DFT code, with a search for lower electronic states, 2 runs (2 atoms): 13 to 39 s each on 8 vCPUs (AMD EPYC, Intel Xeon).", "search for the step's paths with the learned potential PET-MAD and D3(BJ) (66 atoms): 1,013 s on 16 vCPUs (AMD EPYC).", "searches for saddles and their ends with a learned potential, and not DFT, 2 runs (66 atoms): 2 to 57 s each on one shared H100.", "r²SCAN+rVV10 search for saddles and their ends in our DFT code, with the learned potential PET-MAD choosing the steps (66 atoms): 2,810 s on 16 vCPUs (AMD EPYC).", "rev-vdW-DF2 single point of a molecule in our DFT code, with a search for lower electronic states (2 atoms): 10 s on 8 vCPUs (AMD EPYC).", "RPBE single point of a molecule in our DFT code, with a search for lower electronic states (2 atoms): 5 s on 8 vCPUs (AMD EPYC).", "rev-vdW-DF2 single point in our DFT code, with a search for lower electronic states, 2 runs (64 to 66 atoms): 230 to 251 s each on 16 vCPUs (AMD EPYC).", "RPBE single point in our DFT code, with a search for lower electronic states, 2 runs (64 to 66 atoms): 244 to 370 s each on 16 vCPUs (AMD EPYC).", "r²SCAN+rVV10 force constants by finite differences in our DFT code, 2 runs (64 to 66 atoms): 657 to 1,263 s each on 16 vCPUs (AMD EPYC).", "r²SCAN+rVV10 force constants by finite differences in our DFT code (2 atoms): 24 s on 8 vCPUs (AMD EPYC)."]}